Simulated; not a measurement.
{"formula": "LaRu2As2", "space_group": "P4/nmm", "property": "Mössbauer parameters", "of": {"nucleus": "99Ru"}, "method": {"name": "r²SCAN", "program": "dft", "known_error": "In our tests its isomer shifts missed 11 measured ones by 0.06 mm/s on average, of a range of 1.9."}, "notes": ["The parameters are for atoms at rest. Velocities are for the γ ray of 89.4 keV. The coupling is eQVzz, for the excited level's tabulated quadrupole moment Q of +231 mb (Stone, IAEA, INDC(NDS)-0833, 2021). A site's number counts its element's sites in the structure's order.", "The isomer shift is against Ru metal, from the density at the nucleus by a straight line that is fitted to the measured shifts of 11 sites. Four of those are complex ions, which we calculated in salts of our own choice. We haven't compared this nucleus's calculated couplings with measured ones."], "structure": {"origin_choice": 2, "cell": {"a": 4.35, "c": 9.749}, "sites": [["La", "2c", 0.25, 0.25, 0.2573], ["Ru", "2a", 0.75, 0.25, 0], ["Ru", "2c", 0.25, 0.25, 0.619], ["As", "2b", 0.75, 0.25, 0.5], ["As", "2c", 0.25, 0.25, 0.8734]], "relaxed_in": "r²SCAN", "starting_structure": "a calculated one from the Alexandria database"}, "values": {"sites": {"Ru1": {"isomer_shift_mm_per_s": -0.57, "quadrupole_coupling_mm_per_s": 0.12, "Vzz_1e21_V_per_m2": 1.61, "asymmetry": 0, "Vzz_axis": "along c"}, "Ru2": {"isomer_shift_mm_per_s": -0.33, "quadrupole_coupling_mm_per_s": -0.27, "Vzz_1e21_V_per_m2": -3.48, "asymmetry": 0, "Vzz_axis": "along c (towards a neighbouring As)"}}, "mean_isomer_shift_mm_per_s": -0.45}, "ground_state": {"method": "r²SCAN", "program": "dft", "energy_above_hull_meV_per_atom": 65, "magnetic_order": "none"}, "notes_on_the_results": {"notes": ["By Löwdin's projections, Ru1's d orbitals hold 7.51 electrons, and dxy + dx²−y² − (dxz + dyz)/2 − dz² is −0.32, with z along the axis of Vzz; Ru2's d orbitals hold 7.51 electrons, and dxy + dx²−y² − (dxz + dyz)/2 − dz² is −0.14, with z along the axis of Vzz. These counts move charge from anions to cations, so they compare only between sites with like neighbours, and to about 0.03 electron. A positive imbalance makes Vzz more positive, but uneven p orbitals, which aren't counted, often outweigh it.", "The remaining notes are on the crystal's structure and ground state.", "Another structure of this formula, one from the Materials Project in space group I4/mmm, lies 57 meV per atom below the crystal."]}, "run_times": {"this_property": ["r²SCAN single point with electric field gradients (10 atoms, 2,250 k-points): 35 s on 16 vCPUs (Intel Xeon).", "r²SCAN single point with electric field gradients (10 atoms, 1,024 k-points): 56 s on 4 vCPUs (Intel Xeon).", "r²SCAN single point (10 atoms, 486 k-points): 42 s on 4 vCPUs (Intel Xeon).", "Together these used 16 vCPU-minutes."]}}